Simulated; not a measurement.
{"formula": "Mn2CoIr9", "space_group": "P4/mmm", "property": "magnetic ground state among collinear orders", "method": {"name": "r²SCAN", "program": "dft", "known_error": "On metals of V to Ni other than oxides and halides in our tests, it told rightly whether a magnet has a net moment or is an antiferromagnet in 82 of 96, made strong magnets' net moments 14% too large on average, and gave moments to 13 of 22 that have no magnetic order. Its competing phases and elements may have used any of our builds. Put on one zero, their energies agreed within 0.13 meV per atom in nine of ten, but about one magnetic run in fifty ended in another state."}, "notes": ["The moments are spins alone, and a site's is that within a sphere whose radius is about 0.4 of its atom's shortest bond.", "A label such as Ir1 counts that element's sites, in the structure's order.", "The values with spin–orbit coupling rest on a further run, with no atom moved and the spins started along c. All the others leave it out.", "r²SCAN puts the magnetic metals Cr, Fe and Co too low in energy beside many of their compounds, so one that has been made can seem unstable, most of all where that element is among its competing phases.", "Plain r²SCAN's moments in the antiferromagnetic metals that we tested were about right where the measured ones are large, but 1 to 2 μB too high where those are about 2 μB or less. Plain r²SCAN also gives moments, small or large, to many metals that have no magnetic order."], "caution": "Some of these results are doubtful; see the notes after them.", "values": {"magnetic_order": "antiferromagnetic", "kind_of_order_is_decided_in_this_method": true, "net_moment_μB_per_formula_unit": 0.0, "site_moments_μB": {"Mn": [3.41, -3.41], "Co": [1.99, -1.99], "Ir1": [0.37, -0.37], "Ir3": [0.11, -0.11], "Ir4": [0.3, -0.3]}, "with_spin_orbit": {"sizes_of_spin_moments_μB": {"Mn": 3.41, "Co": 1.94, "Ir": {"from": 0.0, "to": 0.34}}}, "without_it_on_the_same_k_points": {"sizes_of_spin_moments_μB": {"Mn": 3.42, "Co": 1.98, "Ir": {"from": 0.0, "to": 0.37}}}, "list_of_orders": [{"order": "the ground state's order (spins opposed in all of the Mn–Mn pairs at 3.77 Å, none at 3.81 Å and all of the Co–Mn pairs at 3.83 Å)", "energy_meV_per_magnetic_atom": -135}, {"order": "Co opposed to Mn (spins opposed in none of the Mn–Mn pairs at 3.77 Å, none at 3.81 Å and all of the Co–Mn pairs at 3.83 Å)", "energy_meV_per_magnetic_atom": -98}, {"order": "spins opposed in none of the Mn–Mn pairs at 3.77 Å, all at 3.81 Å and none of the Co–Mn pairs at 3.83 Å", "energy_meV_per_magnetic_atom": -85}, {"order": "parallel spins", "energy_meV_per_magnetic_atom": 0}]}, "structure": {"cell": {"a": 3.805, "c": 11.431}, "sites": [["Mn", "2g", 0, 0, 0.3314], ["Co", "1a", 0, 0, 0], ["Ir", "1c", 0.5, 0.5, 0], ["Ir", "2e", 0, 0.5, 0.5], ["Ir", "2h", 0.5, 0.5, 0.333], ["Ir", "4i", 0, 0.5, 0.1643]], "relaxed_in": "r²SCAN", "starting_structure": "a calculated one from the Alexandria database"}, "ground_state": {"method": "r²SCAN", "program": "dft", "energy_above_hull_meV_per_atom": 30}, "notes_on_the_results": {"notes": ["By their coarse meshes of k-points, the list's energies can be several meV off.", "Spins are opposed in all of the Co–Mn pairs at 3.79 Å and in none of the Co–Co pairs at 3.81 Å. The spins form alternating (001) layers, 3.9 Å apart.", "This is the lowest state found from 13 collinear starts. The list's distances and energies, per Mn or Co atom, are from rougher runs with fewer k-points, on the structure relaxed from parallel spins. With the two compared states relaxed and with the full k-points, this state lies 134 meV per Mn or Co atom below parallel spins. The list leaves out further states, from −77 up."]}}